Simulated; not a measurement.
{"formula": "LiCu3TiS4", "space_group": "P-43m", "property": "the gap and the moments in a hybrid functional", "method": {"name": "a hybrid functional, starting from the crystal as relaxed in r²SCAN", "program": "dft", "settings": {"hybrid": "r2SCANh"}, "run_in": "r²SCANh", "as_run": ["The DFT code calculated the crystal as relaxed in r²SCAN, with no atom moved, in r²SCANh, which has 10% exact exchange at every range, with the rest of exchange and correlation from r²SCAN."], "in_general": "Bands and any moments are made self-consistent in the hybrid from the ground state's magnetic order, with atoms held and without spin–orbit coupling. The less a crystal screens, the more exact exchange it needs. In our tests against 125 nonmagnetic solids' measured gaps, HSE06 was mostly nearer where PBE0 gave under 5 eV, which averaged 0.5 too wide. PBE0 was nearer above. Beyond 6.5 eV both fell short. The DFT code gives the levels and the moments, and our own scripts find the band edges among them."}, "notes": ["The DFT code calculated the crystal as relaxed in r²SCAN, with no atom moved, in r²SCANh, which has 10% exact exchange at every range, with the rest of exchange and correlation from r²SCAN."], "values": {"band_gap_by_r²SCANh_in_eV": 2.4}, "structure": {"cell": {"a": 5.475}, "sites": [["Li", "1a", 0, 0, 0], ["Cu", "3c", 0, 0.5, 0.5], ["Ti", "1b", 0.5, 0.5, 0.5], ["S", "4e", 0.2603, 0.2603, 0.2603]], "relaxed_in": "r²SCAN", "starting_structure": "a calculated one, made by putting other elements into a structure from the Materials Project or the Crystallography Open Database and relaxing it with the learned potential PET-OMat"}, "notes_on_the_results": {"notes": ["Band gap (r²SCANh): 2.40 eV, indirect, from R to X. The least direct gap is 2.83 eV, at a point near k = (0.5, 0.5, 0.29). r²SCAN's own gap is 1.72 eV, and its least direct gap is 2.12 eV. Here k is in the reciprocal axes of the conventional cell."]}, "run_times": {"this_calculation": ["r²SCANh single point with band energies (9 atoms, 54 k-points, bands at 5 k-points): 14 s on 16 vCPUs (AMD EPYC)."]}}